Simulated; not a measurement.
{"fragment": "Ru(C6H6)(tmm)", "formula": "RuC10H12", "covered_by": "O*, 20 in the cell, or 12.6 a nm²", "abbreviations": {"tmm": "trimethylenemethane, C4H6", "C6H6": "benzene, C6H6"}, "face": "Ru(0001)", "about": "Part of a network of reactions for the thermal atomic layer deposition of Ru on itself. The slab was cut from the crystal at rev-vdW-DF2's lattice (a = 2.711, c = 4.276 Å), and is 6.4 Å thick, with its lowest 50% of atoms held. In rev-vdW-DF2's tests of this slab with Cl, CO and an adatom, a finer k-mesh than the energies' moved an energy of adsorption by up to 0.01 eV (0.5%), a wider cell (where the site was the same) by 0.01 eV (0.6%), and more held layers by 0.07 eV (3.3%), where the percentages are of those energies' mean size.", "method": "Plane-wave PAW DFT in our DFT code. rev-vdW-DF2 made the structures and vibrations, from starts that learned potentials proposed, and r²SCAN+rVV10, optB88-vdW and RPBE are single points on those structures. optB88-vdW is close kin to rev-vdW-DF2, so their agreement shows little. RPBE has no dispersion, so it binds large fragments too weakly, to the slab and to each other. A star marks what is adsorbed. Energies are electronic, with no zero-point energy unless they say so. PET-MAD ran with D3 dispersion. The slab is Ru100, with its lowest 50 atoms held, in a cell of 1.59 nm² by 27.5 Å, with a dipole correction. Its k-mesh is 2×2 shifted for structures and 3×3 shifted for energies, which are extrapolated from a Gaussian smearing of 0.2 eV. Each energy had a search for lower electronic states. rev-vdW-DF2's also tested for a magnet, and the other methods have spin only where it found one. In a bond or a structure the slab's atoms are marked (s) and the layer's (l), and z is from the slab's highest atom under the layer alone. Atoms count as bonded within 1.22 times the sum of their covalent radii plus 0.1 Å, and hollows of different stacking aren't told apart. Wavenumbers are with the slab held still, so by the reduced mass the stretch of a bond to one of its atoms is too low, by up to about half where that atom is much the lighter. The layer is held still too, so the stretch of a heavy atom's bond to one of its light atoms can be several times too low. The layer's copies are spectators, and whatever the equation names is added to them. Every structure has that same count, which stay whole on the slab but are arranged anew, and its energy is taken against the layer alone, as its own search arranged it, which needn't be the lowest way. What is added can squeeze the spectators into the rest of a small cell, which can cost more than on a wide face at this coverage. Only a metal atom that is added, bare or in a complex, may bond to spectators, and not if one of its ligands is their like. Any other bond to one counts as another species, and so as another step. Whether such a layer would form, or last at a process's temperature, isn't tested here.", "the_layer_alone_in_rev-vdW-DF2": {"copies_by_their_bonds": {"O to 3 Ru": 20}}, "known_errors": ["Against 9 binding energies of H, O and small molecules on Ru, Rh and Ir, derived from measurements, the mean absolute error was 0.33 eV (29% of the mean size) in rev-vdW-DF2, 0.49 (43%) in r²SCAN+rVV10, 0.33 (29%) in optB88-vdW and 0.29 (25%) in RPBE. In rev-vdW-DF2, all of them were too strong. RPBE's error is mostly that of NH₃ and two alkanes, which it binds too weakly or not at all. In rev-vdW-DF2, 7 differences between them of over 0.2 eV (0.61 on average) were 25% off, and 100% had the right sign. So rev-vdW-DF2 missed our pass mark (0.2 eV and 25%, with differences under 50% off and 85% right in sign). Trends between faces are barely tested. No measured case had a halogen, a precursor or a large ligand, or was on Mo or a compound.", "In all 26 whole reactions that were checked against tabulated enthalpies (of metal halides, carbonyls and RuO₄), all four methods put the way from the gaseous precursor to the film too far uphill, by a mean 1.6 to 1.9 eV a molecule (47% to 57% of the mean size). Their spread doesn't show this error, and how it's shared among the steps is unknown.", "That check is of clean faces. Among spectators only two values were checked, water's binding among O on Ru and CO's barrier to burning among O on Rh (with 0.44 of a layer, against the measured 0.5), and the mean absolute error was 0.18 eV (20% of the mean size) in rev-vdW-DF2, 0.33 (37%) in r²SCAN+rVV10, 0.18 (21%) in optB88-vdW and 0.27 (30%) in RPBE. These are too few for a pass.", "A lower arrangement may exist. A fragment that is no step's reactant has seldom had such a start.", "Of 161 random states and tops on covered faces, a search twice as long from another seed found one lower by over 0.1 eV for 29 (18%), by 1.12 eV at most, and only a higher one for 25. It found one for 1 of the 2 that had none.", "In 14 random cases with no spin in the narrower cells, VASP's r²SCAN+rVV10 gave the saddles' heights over their two ends within 0.008 eV of this program's on average (1.0% of their mean size), and 0.04 eV at worst."], "search": "The learned potential PET-MAD relaxed 56 starts, and then 48 changes to the lowest. The starts brought the free molecule down onto the layer or into a hole in it, or took its poses from the clean face, so a lower form may lie behind a barrier. Some were set aside, as two spectators came within bonding distance (1 start). Another learned potential relaxed the lowest again. DFT relaxed 4 of the proposed structures.", "reaction": "Ru(C6H6)(tmm)(g) → Ru(C6H6)(tmm)*", "its_energy_eV": {"covered": {"rev-vdW-DF2": -0.99, "r²SCAN+rVV10": -1.24, "optB88-vdW": -1.25, "RPBE": 0.06, "range": "1.31 eV, 148% of their mean size (0.26 eV without RPBE)", "signs": "differ, but only by RPBE's"}, "clean": {"rev-vdW-DF2": -1.74, "r²SCAN+rVV10": -2.09, "optB88-vdW": -1.64, "RPBE": 0.19}}, "rise_from_the_clean_face_eV": {"rev-vdW-DF2": 0.75, "r²SCAN+rVV10": 0.85, "optB88-vdW": 0.39, "RPBE": -0.13, "range": "0.98 eV, 185% of their mean size (0.46 eV without RPBE)", "signs": "differ, but only by RPBE's"}, "in_rev-vdW-DF2": {"bonded": "it lies clear of the slab", "bonded_on_the_clean_face": "C to 1 Ru (×3)", "bonds_to_the_slab_Å": "none, and the nearest contact is 2.84 Å", "own_bonds_Å": {"Ru1–C2": 2.2, "Ru1–C5": 2.04, "C2–C5": 1.44, "Ru1–C6": 2.19, "C5–C6": 1.44, "Ru1–C9": 2.18, "C5–C9": 1.44, "Ru1–C12": 2.25, "Ru1–C14": 2.3, "C12–C14": 1.42, "Ru1–C16": 2.24, "C14–C16": 1.42, "Ru1–C18": 2.26, "C16–C18": 1.42, "Ru1–C20": 2.25, "C18–C20": 1.42, "Ru1–C22": 2.25, "C12–C22": 1.42, "C20–C22": 1.42}, "bader_charge_e": 0.59, "bader_charges_e": {"Ru1": 0.73, "C2": -0.13, "C5": -0.06, "C6": -0.13, "C9": -0.13, "C12": -0.07, "C14": -0.05, "C16": -0.07, "C18": -0.07, "C20": -0.07, "C22": -0.08}, "work_function_eV": {"the_layer_alone": 6.58, "with_it": 4.81}, "moment_of_the_cell_μB": 0.55, "wavenumbers_cm-1": "29 38 43 47 56 66 93 132 137 276 303 320 345 361 382 395 398 430 434 592 599 614 709 729 750 764 768 838 850 881 884 910 926 928 937 948 973 977 994 1001 1004 1006 1015 1129 1135 1138 1317 1321 1339 1362 1424 1428 1437 1446 1454 1482 1492 3037 3053 3055 3094 3101 3102 3119 3122 3125 3142 3143 3147", "to_the_nearest_spectators_Å": ["H15–O(l) 2.47", "H15–O(l) 2.56", "H3–O(l) 2.57"], "structure_Å": "Ru1 0.00 0.00 4.69; C2 -2.08 -0.19 4.00; H3 -2.15 -0.24 2.91; H4 -2.67 -0.93 4.54; C5 -1.75 1.05 4.64; C6 -0.81 1.91 3.97; H7 -0.82 1.98 2.89; H8 -0.44 2.79 4.50; C9 -1.46 0.89 6.04; H10 -1.07 1.74 6.60; H11 -2.02 0.15 6.62; C12 2.22 0.14 4.35; H13 2.76 0.94 3.84; C14 1.78 -0.99 3.62; H15 1.97 -1.04 2.55; C16 0.97 -1.97 4.24; H17 0.55 -2.78 3.63; C18 0.73 -1.92 5.64; H19 0.12 -2.68 6.13; C20 1.23 -0.82 6.38; H21 0.99 -0.74 7.44; C22 1.98 0.22 5.75; H23 2.32 1.07 6.32; O(l) 3.99 -0.81 1.14; O(l) 2.67 -3.06 1.13; O(l) -2.71 1.51 1.11"}, "notes": ["Ru(C6H6)(tmm)* is bound differently on the clean face (C to 1 Ru (×3)), so the two faces' values are of unlike states."], "doubts": ["Some of these results are doubtful; see the notes after them."], "notes_on_the_results": {"doubts": ["Ru(C6H6)(tmm)* has no bond to the surface, but a Bader charge of +0.59 e in rev-vdW-DF2. The energy of such a transfer of charge depends on the cell's area, and these functionals tend to overstate it."]}, "run_times": ["a search for a fragment's layers with the learned potential PET-MAD (137 atoms): 3,325 s on 16 vCPUs (AMD EPYC).", "anneals by molecular dynamics, and relaxations with a learned potential, and not DFT (120 atoms): 138 s on one shared H100.", "relaxations with a learned potential, and not DFT, 2 runs (120 to 143 atoms): 1 to 2 s each on one shared H100.", "rev-vdW-DF2 relaxation of a slab in our DFT code, 8 runs (120 to 143 atoms): 88 to 6,137 s each on 16 vCPUs (AMD EPYC, Intel Xeon).", "rev-vdW-DF2 single point on a slab in our DFT code, with a search for lower electronic states, 3 runs (120 atoms): 62 to 1,742 s each on 16 vCPUs (AMD EPYC, Intel Xeon).", "a search for a fragment's poses with the learned potential PET-MAD (123 atoms): 1,322 s on 16 vCPUs (AMD EPYC).", "a search for a fragment's poses among spectators with the learned potential PET-MAD (143 atoms): 501 s on 16 vCPUs (AMD EPYC).", "r²SCAN+rVV10 single point on a slab in our DFT code, with a search for lower electronic states (120 atoms): 664 s on 16 vCPUs (Intel Xeon).", "optB88-vdW single point on a slab in our DFT code, with a search for lower electronic states (120 atoms): 612 s on 16 vCPUs (Intel Xeon).", "RPBE single point on a slab in our DFT code, with a search for lower electronic states (120 atoms): 104 s on 16 vCPUs (Intel Xeon).", "rev-vdW-DF2 single point on a slab in our DFT code, with a search for lower electronic states (143 atoms): 1,392 s on 32 vCPUs (Intel Xeon).", "rev-vdW-DF2 force constants of an adsorbate by finite differences in our DFT code, 4 runs (143 atoms): 4,263 to 7,739 s each on 16 vCPUs (AMD EPYC, Intel Xeon).", "r²SCAN+rVV10 single point on a slab in our DFT code, with a search for lower electronic states (143 atoms): 2,496 s on 32 vCPUs (Intel Xeon).", "optB88-vdW single point on a slab in our DFT code, with a search for lower electronic states (143 atoms): 604 s on 32 vCPUs (Intel Xeon).", "RPBE single point on a slab in our DFT code, with a search for lower electronic states (143 atoms): 683 s on 32 vCPUs (Intel Xeon)."]}